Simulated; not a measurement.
{"formula": "LaP3O9", "space_group": "Cc", "property": "electric field gradients and quadrupole couplings", "method": {"name": "r²SCAN", "program": "dft", "known_error": "In our tests on 74 crystals, 83 quadrupole couplings of various elements lay typically 10% from the measured ones, and within 25% four times in five, though small ones can be far off."}, "notes": ["The gradients are for atoms at rest. Vzz is the tensor's principal value of largest size. A coupling is the size of eQVzz/h, for the isotope's tabulated quadrupole moment Q (Stone, IAEA, INDC(NDS)-0833, 2021). A site's number counts its element's sites in the structure's order.", "The remaining notes are on the crystal's structure and ground state.", "The gap in r²SCAN is typically 20 to 30% too narrow, by our tests."], "caution": "The crystal's structure or ground state is in some doubt; see the notes after the results.", "values": {"sites": {"La": {"Vzz_1e21_V_per_m2": -7.34, "asymmetry": 0.29, "Vzz_axis": "at 32° to its shortest bond (to O)", "isotope": "139La", "quadrupole_coupling_size_MHz": 36.5, "highest_NQR_line_MHz": 7.76}, "P1": {"Vzz_1e21_V_per_m2": -7.2, "asymmetry": 0.58}, "P2": {"Vzz_1e21_V_per_m2": -7.22, "asymmetry": 0.71}, "P3": {"Vzz_1e21_V_per_m2": -6.97, "asymmetry": 0.52}, "O1": {"Vzz_1e21_V_per_m2": 8.5, "asymmetry": 0.06, "isotope": "17O", "quadrupole_coupling_size_MHz": 5.26, "highest_NQR_line_MHz": 1.58}, "O2": {"Vzz_1e21_V_per_m2": 8.6, "asymmetry": 0.25, "isotope": "17O", "quadrupole_coupling_size_MHz": 5.32, "highest_NQR_line_MHz": 1.58}, "O3": {"Vzz_1e21_V_per_m2": 8.5, "asymmetry": 0.03, "isotope": "17O", "quadrupole_coupling_size_MHz": 5.26, "highest_NQR_line_MHz": 1.58}, "O4": {"Vzz_1e21_V_per_m2": 14.3, "asymmetry": 0.35, "isotope": "17O", "quadrupole_coupling_size_MHz": 8.86, "highest_NQR_line_MHz": 2.6}, "O5": {"Vzz_1e21_V_per_m2": 13.6, "asymmetry": 0.45, "isotope": "17O", "quadrupole_coupling_size_MHz": 8.39, "highest_NQR_line_MHz": 2.43}, "O6": {"Vzz_1e21_V_per_m2": 14.6, "asymmetry": 0.26, "isotope": "17O", "quadrupole_coupling_size_MHz": 9.05, "highest_NQR_line_MHz": 2.68}, "O7": {"Vzz_1e21_V_per_m2": 8.65, "asymmetry": 0.12, "isotope": "17O", "quadrupole_coupling_size_MHz": 5.36, "highest_NQR_line_MHz": 1.6}, "O8": {"Vzz_1e21_V_per_m2": 8.16, "asymmetry": 0.17, "isotope": "17O", "quadrupole_coupling_size_MHz": 5.05, "highest_NQR_line_MHz": 1.51}, "O9": {"Vzz_1e21_V_per_m2": 8.42, "asymmetry": 0.15, "isotope": "17O", "quadrupole_coupling_size_MHz": 5.21, "highest_NQR_line_MHz": 1.56}}}, "structure": {"cell": {"a": 14.829, "b": 6.913, "c": 10.387, "beta": 127.85}, "sites": [["La", "4a", 0, 0.2304, 0], ["P", "4a", 0.1585, 0.4086, 0.8389], ["P", "4a", 0.2568, 0.0953, 0.7739], ["P", "4a", 0.339, 0.3943, 0.6543], ["O", "4a", 0.0865, 0.3095, 0.8738], ["O", "4a", 0.1014, 0.4971, 0.6753], ["O", "4a", 0.1375, 0.0297, 0.645], ["O", "4a", 0.2302, 0.4242, 0.4688], ["O", "4a", 0.258, 0.2649, 0.8799], ["O", "4a", 0.3055, 0.1943, 0.6891], ["O", "4a", 0.3426, 0.0503, 0.3896], ["O", "4a", 0.3483, 0.4498, 0.2611], ["O", "4a", 0.4408, 0.3606, 0.6605]], "relaxed_in": "r²SCAN", "starting_structure": "a guess, made by putting other elements into another crystal's structure, and relaxing or resizing it with learned potentials"}, "ground_state": {"method": "r²SCAN", "program": "dft", "energy_above_hull_meV_per_atom": 28, "magnetic_order": "none"}, "notes_on_the_results": {"notes": ["The remaining notes are on the crystal's structure and ground state.", "The crystal lies 28 meV per atom above another structure of this formula, a measured one (COD 1530369) in space group C222_1."]}, "run_times": {"this_property": ["r²SCAN single point with electric field gradients (26 atoms, 96 k-points): 17 s on 16 vCPUs (AMD EPYC)."]}}